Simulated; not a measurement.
{"formula": "Mg2NiSn", "space_group": "P6_3/mmc", "property": "plasma frequency and Fermi velocity", "method": {"name": "r²SCAN", "program": "The DFT code and BoltzTraP2 26.3.1", "known_error": "In our tests on 28 metals, its plasma frequencies missed the measured ones by 13% in the median and were mostly too high, most of all in the magnets Fe and FeSn, at 1.7 and 2.6 times the measured."}, "notes": ["BoltzTraP2 interpolated the bands from 135 irreducible k-points. The sums over the Fermi surface are at 300 K, without spin–orbit coupling. The plasma frequency is Drude's, unscreened. All electrons are taken to have one mean free path λ, which isn't calculated. Correlations that make electrons heavier are left out."], "values": {"plasma_frequency_eV": 4.6, "rms_fermi_velocity_1e5_m_per_s": 7.08, "resistivity_times_mean_free_path_1e-16_ohm_m2": 18.7, "lowest_plasma_frequency_eV": 2.89, "highest_plasma_frequency_eV": 5.25, "resistivity_times_mean_free_path_along_best_axis_1e-16_ohm_m2": 15.0, "resistivity_times_mean_free_path_along_worst_axis_1e-16_ohm_m2": 37.0}, "structure": {"cell": {"a": 4.455, "c": 8.44}, "sites": [["Mg", "4f", "1/3", "2/3", 0.5765], ["Ni", "2c", "1/3", "2/3", 0.25], ["Sn", "2b", 0, 0, 0.25]], "relaxed_in": "r²SCAN", "starting_structure": "a calculated one from the Alexandria database"}, "ground_state": {"method": "r²SCAN", "program": "dft", "energy_above_hull_meV_per_atom": 31, "magnetic_order": "none"}, "notes_on_the_results": {"notes": ["The plasma frequency is 5.25 eV in the ab plane and 2.89 along c, with a root mean square of 4.60. On their own k-mesh, these sums have 0.29 states per eV and atom at the Fermi level.", "The resistivity times λ is 15.0 × 10⁻¹⁶ Ω m² in the ab plane and 37.0 along c, with a harmonic mean of 18.7."]}, "run_times": {"this_property": ["r²SCAN single point with band energies, 2 runs (8 atoms, 405 k-points): 13 s (bands at 64 k-points) and 14 s (bands at 135 k-points) on 4 vCPUs (AMD EPYC).", "r²SCAN single point with band energies (8 atoms, 405 k-points, bands at 320 k-points): 11 s on 16 vCPUs (AMD EPYC).", "BoltzTraP2, band interpolation and Boltzmann transport, 2 runs (8 atoms, 6 bands): 13 s (135 irreducible k-points) and 14 s (64 irreducible k-points) on 4 vCPUs (Intel Xeon).", "Together these used 6.5 vCPU-minutes."]}}